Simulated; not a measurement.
{"formula": "YMoFe", "space_group": "R-3m", "property": "Bader charges", "method": {"name": "r²SCAN, with Bader's analysis of the density", "program": "our DFT code", "known_error": "In our tests on over 100 crystals, our DFT code's and VASP's mean charges of an element differed by 0.01 e in the median, and by about 0.3 e at most, in perchlorates, where our DFT code's match a calculation with all the electrons."}, "notes": ["A Bader charge is not an oxidation state: in a salt it's usually smaller, and in an alloy it also counts how the atoms share the space.", "Our own script averages the atoms' charges, and gives any maximum of the density on a bond between two like atoms of a non-metal or metalloid to those atoms.", "Electrons between the atoms, as in an electride, count as an atom's unless the density has a maximum there.", "The remaining notes are on the crystal's structure and ground state.", "r²SCAN puts the magnetic metals Cr, Fe and Co too low in energy beside many of their compounds, so one that has been made can seem unstable, most of all where that element is among its competing phases.", "r²SCAN can give a metal moments that are too large, or that the real one lacks, and can choose the wrong order."], "values": {"mean_charges_e": {"Y": 1.45, "Mo": -0.77, "Fe": -0.69}, "mean_basin_volumes_Å3": {"Y": 15.4, "Mo": 21.7, "Fe": 17.9}}, "structure": {"cell": {"a": 5.314, "c": 40.526}, "sites": [["Y", "6c", 0, 0, 0.2327], ["Y", "6c", 0, 0, 0.3191], ["Y", "6c", 0, 0, 0.4609], ["Mo", "18h", 0.1653, 0.8347, 0.6094], ["Fe", "3a", 0, 0, 0], ["Fe", "6c", 0, 0, 0.1165], ["Fe", "9d", 0.5, 0, 0.5]], "relaxed_in": "r²SCAN", "starting_structure": "a calculated one from the Alexandria database"}, "ground_state": {"method": "r²SCAN", "program": "our DFT code", "energy_above_hull_meV_per_atom": 111, "magnetic_order": "ferrimagnetic"}, "run_times": {"this_property": ["Our DFT code, r²SCAN single point with Bader charges (18 atoms, 338 k-points, spin-polarised): 98 s on 16 vCPUs (Intel Xeon)."]}}